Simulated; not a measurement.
{"formula": "MgFeTi(PO4)3", "space_group": "R3c", "property": "surface energy and band edges", "of": {"face": "(0 0 0 1)", "terminations": ["Fe (out of FeO3), with Mg at 0.50 Å, 3 O (out of TiO3) at 0.91 Å and 3 O at 1.99 Å beneath it as cut", "Ti (out of TiO3), with 3 O (out of FeO3) at 0.93 Å and 3 O at 1.99 Å beneath it as cut"]}, "method": {"name": "r²SCAN+U (U = 2.5 eV on Fe and 1.4 eV on Ti) on a slab", "program": "dft"}, "notes": ["The cut isn't flat, but goes round some atoms.", "The cut breaks 4.7 Fe–O (2.07 Å), 4.7 Mg–O (2.16 Å) and 4.7 Ti–O (2.05 Å) bonds per nm², for the two new faces together.", "The slab's two sides differ, so its energy and stress are their means, and any pair of numbers is in the order of the terminations.", "With a U, the d or f electrons at a face may have several states, and no other was sought.", "The slab is bare and stoichiometric. A learned potential (PET-OMat) chose its cut.", "The remaining notes are on the crystal's structure and ground state.", "In our tests on oxides, the gap in r²SCAN with a U missed measured ones by 0.5 eV on average, and was about as often too wide as too narrow.", "r²SCAN+U can choose the wrong magnetic order, or give one to a crystal that really has none."], "caution": "Some of these results are doubtful; see the notes after them.", "structure": {"cell": {"a": 8.553, "c": 20.486}, "sites": [["Mg", "6a", 0, 0, 0.0004], ["Fe", "6a", 0, 0, 0.1425], ["Ti", "6a", 0, 0, 0.3541], ["P", "18b", 0.0383, 0.3702, 0.4139], ["O", "18b", 0.0032, 0.1913, 0.8085], ["O", "18b", 0.0175, 0.1809, 0.4237], ["O", "18b", 0.1447, 0.463, 0.3535], ["O", "18b", 0.166, 0.4824, 0.7397]], "relaxed_in": "r²SCAN+U (U = 2.5 eV on Fe and 1.4 eV on Ti)", "starting_structure": "a calculated one from the Materials Project", "slab": {"atoms": 108, "thickness_A": 20.5, "surface_cell": {"a": 8.55, "b": 8.55, "gamma": 120.0}}}, "values": {"mean_surface_energy_J_per_m2": null, "ionisation_energy_eV": null, "electron_affinity_eV": null}, "ground_state": {"method": "r²SCAN+U", "program": "dft", "energy_above_hull_meV_per_atom": 3, "magnetic_order": "antiferromagnetic"}, "notes_on_the_results": {"notes": ["As cut, the slab has an electric field inside, from a polar cut or from charge that passes between its sides, and it wasn't relaxed. Another termination of this face needn't have one. Such a field tilts a slab's levels, and makes its energy depend on its thickness. So its figures are unreliable, and none is given as a value."], "on_the_method": {"known_error": "None applies, since it gives no value."}}, "run_times": {"this_property": ["The learned potential PET-OMat, first guess at the structure, which DFT may not use (36 atoms): 17 s on 4 vCPUs (AMD EPYC).", "The learned potential PET-OMat, screening and relaxations of candidate slabs, 10 runs: from 9 s (at most 96 atoms) to 25 min (at most 200 atoms, 11 faces) on 16 vCPUs, summing to 54 min.", "r²SCAN+U single point, 18 runs (spin-polarised): from 18 s (36 atoms, 36 k-points) to 43 min (216 atoms, 4 k-points, cell with vacuum) on 16 vCPUs, summing to 3.3 h.", "r²SCAN+U single point, 2 runs (36 atoms, 36 k-points, spin-polarised): 2.2 to 3.0 min each on 4 vCPUs.", "r²SCAN+U single point, 4 runs (spin-polarised, cell with vacuum): from 15 min (180 atoms, 28 k-points) to 43 min (180 atoms, 35 k-points) on 32 vCPUs, summing to 1.7 h.", "r²SCAN+U single point with band energies (36 atoms, 16 k-points, bands at 1 k-point, spin-polarised): 25 s on 4 vCPUs (Intel Xeon).", "HSE06 single point (36 atoms, 16 k-points, spin-polarised): 94 s on 16 vCPUs (Intel Xeon).", "Together these used 123 vCPU-hours.", "These runs were for 6 cuts of its faces together."]}}